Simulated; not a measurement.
{"formula": "Li3Fe2(PO4)3", "space_group": "R-3", "property": "magnetic ordering temperature, exchange couplings and magnons", "method": {"name": "r²SCAN+U (U = 2.5 eV on Fe) fit to collinear orders' energies, with a classical Monte Carlo", "program": "The DFT code and UppASD 6.0.2", "known_error": "On oxides and fluorides with a U it was mostly too low, and came within a quarter of the measured ordering temperature for 7 of 9 in our first test but only 1 of 11 in a second, where it gave 0.1 to 2 times the measured one, and it was far too high for a ferromagnetic iodide."}, "notes": ["The couplings are from the energies of collinear orders, with the relaxed crystal held. 12 runs were made, in cells of up to 80 atoms. The k-meshes have 16 to 25 points.", "The Curie–Weiss temperature is much rougher than an ordering temperature, and can have the wrong sign where couplings compete.", "A coupling's neighbours are the number of such pairs that an atom of its first site has, on average.", "With the same couplings, quantum spins S would have mean-field and Curie–Weiss temperatures (S + 1)/S times as large as these classical ones.", "With a U the couplings and magnons may still be too strong. Classical spins order too low, which can hide that in the temperature.", "An element's sites are numbered as they come in the structure.", "The remaining notes are on the crystal's structure and ground state.", "A real form can lie above another if it is made at high pressure or temperature. DFT can also misrank two forms, as r²SCAN puts rutile above anatase, and hcp Co above bcc.", "In our tests on oxides, the gap in r²SCAN with a U missed measured ones by 0.5 eV on average, and was about as often too wide as too narrow.", "r²SCAN+U can choose the wrong magnetic order, or give one to a crystal that really has none."], "caution": "The crystal's structure or ground state is in some doubt; see the notes after the results.", "structure": {"cell": {"a": 8.336, "c": 22.517}, "sites": [["Li", "18f", 0.0206, 0.3825, 0.2147], ["Fe", "6c", 0, 0, 0.151], ["Fe", "6c", 0, 0, 0.3537], ["P", "18f", -0.0004, 0.7086, 0.25], ["O", "18f", 0.0031, 0.1981, 0.6932], ["O", "18f", 0.0506, 0.8362, 0.5882], ["O", "18f", 0.0927, 0.8545, 0.1986], ["O", "18f", 0.0973, 0.8655, 0.8974]], "relaxed_in": "r²SCAN+U (U = 2.5 eV on Fe)", "starting_structure": "a measured one from the Crystallography Open Database"}, "values": {"curie_temperature_K": 32, "mean_field_temperature_K": 41, "curie_weiss_temperature_K": -49, "model_keeps_the_order": true, "magnon_bandwidth_meV": 4.4, "mean_spins_with_what_they_induce_μB": {"Fe1": 5.0, "Fe2": 5.0}, "chief_couplings": [{"pair": "Fe1–Fe2", "distance_Å": 4.56, "neighbours": 1, "spins": "opposed", "J_meV": -1.55}, {"pair": "Fe1–Fe2", "distance_Å": 5.64, "neighbours": 3, "spins": "opposed", "J_meV": -0.38}, {"pair": "Fe1–Fe2", "distance_Å": 6.04, "neighbours": 3, "spins": "opposed", "J_meV": -0.85}, {"pair": "Fe1–Fe2", "distance_Å": 6.17, "neighbours": 3, "spins": "opposed", "J_meV": -2.14}, {"pair": "Fe1–Fe1", "distance_Å": 4.86, "neighbours": 3, "spins": "parallel", "J_meV": -0.21}, {"pair": "Fe2–Fe2", "distance_Å": 4.9, "neighbours": 3, "spins": "parallel", "J_meV": -0.43}]}, "ground_state": {"method": "r²SCAN+U", "program": "dft", "energy_above_hull_meV_per_atom": 6, "magnetic_order": "ferrimagnetic"}, "notes_on_the_results": {"notes": ["They are fitted to E = −Σ J e·e over pairs of unit vectors, so a positive J favours parallel spins. There are 7 couplings, out to 6.6 Å, which take in those of longer bonds. Of the couplings, 1 is too small to tell from none, and taken as none. The fit misses the energies by 0.02 meV per spin, where those energies span 12 meV per spin.", "All of one atom's couplings add up to: Fe1 +11.0, Fe2 +10.4 meV. In such a sum each counts as positive where it favours this order. In the model, parallel spins lie 12 meV per spin above this order, with the structure held.", "In the model this order is stable against every small turn, so no spiral, canting or other order lies lower.", "The magnons are from linear spin-wave theory without anisotropy, and long waves travel at 2.4 km/s.", "The remaining notes are on the crystal's structure and ground state.", "The crystal lies 6 meV per atom above another structure of this formula, one from the Materials Project in space group P2_1/c.", "Its opposed Fe moments are equal, as in an antiferromagnet, and it counts as ferrimagnetic only because no symmetry relates their sites."]}, "run_times": {"this_property": ["r²SCAN+U single point, 12 runs (spin-polarised): from 10 s (40 atoms, 25 k-points) to 23 s (80 atoms, 16 k-points) on 16 vCPUs (AMD EPYC), summing to 3.5 min.", "UppASD, classical Heisenberg Monte Carlo temperature scan with the model's ground state and spin waves (4 spins and 26 couplings per cell, supercells of some thousands of spins): 14 s on 16 vCPUs (Intel Xeon).", "Together these used 59 vCPU-minutes."]}}